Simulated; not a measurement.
{"material": "Hf₂Ga on diamond(001)", "family": "contacts to diamond", "design": {"semiconductor": "diamond", "face": "(001)", "contact": "Hf2Ga", "termination": null}, "name": "Hf₂Ga on diamond(001)", "semiconductor": "diamond", "semiconductor_face": "(001)", "contact": "Hf2Ga", "contact_structure": "relaxed from COD 1524524", "contact_space_group": "I4/mcm", "spin": "none, so any magnetic order is left out", "terminating_element": null, "segregated_element": null, "method": "Periodic cells of alternating semiconductor and contact, each with two interfaces and its own orientation of the contact, which takes the strain. The learned potential PET-MAD chose each cell's endings and arrangement. Our DFT code then relaxed all but the semiconductor's middle in r²SCAN (PAW, 480 eV). A barrier joins r²SCAN's Fermi level to the bulk's HSE06 band edges through the electrostatic potential in that middle, with spin–orbit coupling in the valence edge. It and the interface energy are means of the cell's two interfaces. The interface energy is against the bulk semiconductor and the strained contact, whose strain energy is the learned potential's, at the chemical potentials given, which are in the middle of any range that is left free, and against the pure element for any added atoms. That with no reservoir has each cell at the potentials that favour it least, of those that the two crystals allow. A relaxation has settled once its forces are under 0.12 eV/Å and the next step promises under 0.03 eV, or once they are under 0.35 eV/Å and two steps have gained under 0.03 eV.", "check_against_measurements": {"summary": "This method failed its comparison with measurements on such contacts. Against published hole barriers of 38 contacts on bare or terminated diamond, it was 0.62 eV off (root mean square), and 0.31 eV too high on average. The difference between two contacts or terminations was 0.66 eV off, which ties with the 0.67 eV of predicting none. Compounds and interface energies are unchecked. That comparison came before terminated faces were made to keep their order, and a rerun of most of those cases was no better. The calculated gap is 5.30 eV, against a measured 5.47 (as quoted by Baumann and Nemanich, Journal of Applied Physics 83, 2072, 1998). So these values are this method's, and aren't known to be a real contact's.", "properties": {}}, "notes": ["with one cell, the barrier is that of the arrangement found, and another search could give a different one", "every interface is clean and at 0 K; the search lets the outer 3 to 4 Å of each crystal mix, which for a reactive metal can take up most or all of the contact, as that may be only 11 Å thick", "the search is short and can miss the lowest arrangement, and the barriers have no image lowering or band bending", "the k-mesh is shifted to leave out the zone's centre, so states at a band's very edge aren't sampled; a negative barrier means that the Fermi level lies in the band, and its size is rough", "VASP supplied the band edges' small steps from the k-mesh to the true extrema, and the spin–orbit shift"], "electron_barrier_eV": 4.32, "hole_barrier_eV": 0.98, "hse06_band_gap_eV": 5.3, "interface_energy_J_per_m2": 2.09, "interface_energy_with_no_reservoir_J_per_m2": 2.31, "values_are": "means over the cells", "cells_without_a_result": 0, "barrier_standard_error_eV": 0.14, "barrier_standard_error_is": "from the 0.14 eV by which such a contact's cells usually scatter", "chemical_potentials_against_the_elements_eV": {"C": 0.0, "Hf": -0.35, "Ga": -0.7}, "cells": [{"contact_face": "(110)", "contact_strains_percent": [6.6, -4.4], "area_angstrom2": 25.4, "formula": "C68Ga6Hf14", "electron_barrier_eV": 4.32, "hole_barrier_eV": 0.98, "interface_energy_J_per_m2": 2.09, "k_mesh": [6, 6, 1], "largest_force_eV_per_angstrom": 0.268, "relaxation_settled": true, "thickest_mixed_layer_angstrom": 0.0, "contact_atoms": 20, "contact_atoms_over_3.6_angstrom_from_the_semiconductors": 14, "structure_from_the_learned_potential": {"lattice_angstrom": [[-5.035, 0.0, 0.0], [-2.518, -5.035, 0.0], [-2.516, -1.259, 30.8]], "species": ["Hf", "Ga", "Ga", "Hf", "Hf", "Hf", "C", "C", "C", "C", "C", "C", "C", "C", "C", "C", "C", "C", "C", "C", "C", "C", "C", "C", "C", "C", "C", "C", "C", "C", "C", "C", "C", "C", "C", "C", "C", "C", "C", "C", "C", "C", "C", "C", "C", "C", "C", "C", "C", "C", "C", "C", "C", "C", "C", "C", "C", "C", "C", "C", "C", "C", "C", "C", "C", "C", "C", "C", "C", "C", "C", "C", "C", "C", "Hf", "Hf", "Hf", "Ga", "Ga", "Hf", "Hf", "Hf", "Hf", "Ga", "Ga", "Hf", "Hf", "Hf"], "cartesian_positions_angstrom": [[-2.513, -3.776, -11.04], [-3.77, -1.259, -10.347], [-1.252, -1.256, -10.348], [-5.028, -3.779, -9.024], [-5.029, -0.271, -8.079], [-2.513, -2.248, -8.078], [-5.032, -2.435, -7.192], [-2.512, -0.081, -7.194], [-5.034, -3.776, -6.315], [-2.516, -3.779, -6.265], [-5.035, -1.312, -6.157], [-2.518, -1.206, -6.158], [-6.312, -3.776, -5.404], [-3.755, -3.777, -5.405], [-3.775, -1.258, -5.316], [-1.26, -1.258, -5.317], [-6.298, -5.034, -4.443], [-1.266, -2.521, -4.444], [-3.771, -5.031, -4.444], [-3.77, -2.52, -4.446], [-2.518, -5.036, -3.561], [-5.036, -5.036, -3.561], [-5.036, -2.518, -3.561], [-2.518, -2.518, -3.561], [-2.518, -3.777, -2.67], [-5.036, -3.777, -2.67], [-5.036, -1.259, -2.67], [-2.518, -1.259, -2.67], [-3.777, -1.259, -1.78], [-1.259, -1.259, -1.78], [-3.777, -3.777, -1.78], [-6.294, -3.777, -1.78], [-6.294, -5.036, -0.89], [-3.777, -5.036, -0.89], [-3.777, -2.518, -0.89], [-1.259, -2.518, -0.89], [-2.518, -2.518, 0.0], [-5.036, -2.518, 0.0], [-2.518, -5.036, 0.0], [-2.518, 0.0, 0.0], [-2.518, -1.259, 0.89], [-5.036, -1.259, 0.89], [-2.518, -3.777, 0.89], [-5.036, -3.777, 0.89], [-6.294, -3.777, 1.78], [-3.777, -3.777, 1.78], [-3.777, -1.259, 1.78], [-1.259, -1.259, 1.78], [-1.259, -2.518, 2.67], [-3.777, -2.518, 2.67], [-3.777, 0.0, 2.67], [-1.259, 0.0, 2.67], [-5.036, -5.036, 3.561], [-2.518, -5.036, 3.561], [-2.518, -2.518, 3.561], [-5.036, -2.518, 3.561], [-2.52, -3.789, 4.449], [-5.037, -3.784, 4.455], [-2.518, -1.255, 4.456], [-5.041, -1.243, 4.448], [-1.256, -1.254, 5.334], [-6.303, -3.784, 5.337], [-3.772, -3.785, 5.334], [-3.785, -1.251, 5.336], [-3.778, -2.522, 6.205], [-1.26, -2.515, 6.206], [-1.243, -0.001, 6.301], [-6.319, -5.034, 6.304], [-5.038, -2.575, 7.045], [-2.52, -2.457, 7.043], [-2.522, -5.036, 7.159], [-5.039, -5.035, 7.21], [-2.527, -1.34, 8.084], [-5.042, -3.691, 8.084], [-5.035, -1.53, 8.969], [-2.519, -3.502, 8.967], [-5.038, -5.032, 9.912], [-1.259, -2.514, 11.232], [-3.776, -2.515, 11.233], [-2.517, -5.033, 11.926], [-2.517, -1.483, 13.529], [-5.035, -3.546, 13.529], [-2.517, -5.032, 14.958], [-3.772, -2.516, 15.844], [-6.29, -2.514, 15.844], [-5.032, -5.032, 16.73], [-5.03, -1.485, 18.161], [-2.513, -3.548, 18.161]]}, "structure_relaxed_in_r2scan": {"lattice_angstrom": [[-5.035, 0.0, 0.0], [-2.518, -5.035, 0.0], [-2.508, -1.266, 31.085]], "species": ["Hf", "Ga", "Ga", "Hf", "Hf", "Hf", "C", "C", "C", "C", "C", "C", "C", "C", "C", "C", "C", "C", "C", "C", "C", "C", "C", "C", "C", "C", "C", "C", "C", "C", "C", "C", "C", "C", "C", "C", "C", "C", "C", "C", "C", "C", "C", "C", "C", "C", "C", "C", "C", "C", "C", "C", "C", "C", "C", "C", "C", "C", "C", "C", "C", "C", "C", "C", "C", "C", "C", "C", "C", "C", "C", "C", "C", "C", "Hf", "Hf", "Hf", "Ga", "Ga", "Hf", "Hf", "Hf", "Hf", "Ga", "Ga", "Hf", "Hf", "Hf"], "cartesian_positions_angstrom": [[-2.528, -3.773, -11.142], [-3.787, -1.256, -10.433], [-1.269, -1.256, -10.432], [-5.046, -3.773, -9.036], [-5.046, -0.278, -8.118], [-2.528, -2.234, -8.118], [-5.049, -2.433, -7.19], [-2.527, -0.079, -7.191], [-5.045, -3.774, -6.31], [-2.53, -3.773, -6.247], [-5.045, -1.298, -6.156], [-2.523, -1.213, -6.158], [-6.32, -3.778, -5.399], [-3.774, -3.77, -5.395], [-3.783, -1.258, -5.325], [-1.267, -1.262, -5.319], [-6.297, -5.033, -4.447], [-1.261, -2.525, -4.445], [-3.774, -5.03, -4.449], [-3.774, -2.517, -4.444], [-2.518, -5.036, -3.561], [-5.036, -5.036, -3.561], [-5.036, -2.518, -3.561], [-2.518, -2.518, -3.561], [-2.518, -3.777, -2.67], [-5.036, -3.777, -2.67], [-5.036, -1.259, -2.67], [-2.518, -1.259, -2.67], [-3.777, -1.259, -1.78], [-1.259, -1.259, -1.78], [-3.777, -3.777, -1.78], [-6.294, -3.777, -1.78], [-6.294, -5.036, -0.89], [-3.777, -5.036, -0.89], [-3.777, -2.518, -0.89], [-1.259, -2.518, -0.89], [-2.518, -2.518, 0.0], [-5.036, -2.518, 0.0], [-2.518, -5.036, 0.0], [-2.518, 0.0, 0.0], [-2.518, -1.259, 0.89], [-5.036, -1.259, 0.89], [-2.518, -3.777, 0.89], [-5.036, -3.777, 0.89], [-6.294, -3.777, 1.78], [-3.777, -3.777, 1.78], [-3.777, -1.259, 1.78], [-1.259, -1.259, 1.78], [-1.259, -2.518, 2.67], [-3.777, -2.518, 2.67], [-3.777, 0.0, 2.67], [-1.259, 0.0, 2.67], [-5.036, -5.036, 3.561], [-2.518, -5.036, 3.561], [-2.518, -2.518, 3.561], [-5.036, -2.518, 3.561], [-2.52, -3.786, 4.45], [-5.034, -3.786, 4.454], [-2.52, -1.252, 4.458], [-5.039, -1.247, 4.447], [-1.254, -1.255, 5.336], [-6.299, -3.789, 5.336], [-3.773, -3.784, 5.335], [-3.786, -1.253, 5.336], [-3.774, -2.521, 6.208], [-1.257, -2.52, 6.208], [-1.246, -0.001, 6.289], [-6.305, -5.038, 6.292], [-5.034, -2.565, 7.043], [-2.516, -2.481, 7.044], [-2.516, -5.04, 7.136], [-5.034, -5.041, 7.201], [-2.517, -1.347, 8.078], [-5.039, -3.699, 8.077], [-5.036, -1.546, 9.005], [-2.518, -3.5, 9.005], [-5.036, -5.041, 9.924], [-1.259, -2.523, 11.32], [-3.777, -2.523, 11.321], [-2.518, -5.04, 12.03], [-2.516, -1.507, 13.636], [-5.038, -3.538, 13.636], [-2.518, -5.04, 15.054], [-3.777, -2.522, 15.988], [-6.295, -2.522, 15.986], [-5.036, -5.04, 16.919], [-5.034, -1.507, 18.338], [-2.52, -3.537, 18.338]]}}], "notes_on_the_results": {"notes": ["the search could add or remove atoms at the chemical potentials given, as if from a reservoir, and the interface energy includes what that gained; had the two crystals been their only source, with pure elements left over, the same cells would give 2.31 J/m², or less if those elements reacted in turn"]}, "run_times": ["structure search with the learned potential PET-MAD (88 atoms): 725 s on 16 vCPUs (AMD EPYC).", "r²SCAN relaxation in our DFT code (88 atoms): 260 s on 16 vCPUs (AMD EPYC).", "r²SCAN single point in our DFT code (88 atoms): 172 s on 16 vCPUs (AMD EPYC)."]}